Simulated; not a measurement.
{"material": "Ta(110) on TiSi₂(111) (C49 structure)", "family": "metal films on ceramics with which they would react", "design": {"metal": "Ta(110)", "substrate": "C49-TiSi2(111)"}, "interface": "Ta(110) on TiSi₂(111) (C49 structure)", "metal_structure": "bcc", "model": "A clean film on a clean face, at 0 K. It is strained to a common cell with at least six of its atoms to a layer, and never to a smaller one or a multiple of that, even where the two lattices match, so it usually meets the face at many different sites. The work of adhesion is the work to part them, or twice the metal's surface energy if that is less. The contact angle follows from it by the Young–Dupré equation.", "method": "r²SCAN+rVV10 with PAW at 450 eV, in the DFT code. The learned potential PET-MAD searched for the face's reconstruction and the film's placing, and DFT relaxed the lowest that it found, with the ceramic's lower half held and the film's outer layers rigid. There is no dipole correction. Each material's crystal and surface energy, and an insulator's band edges, were calculated once beforehand, and aren't among this design's timed runs.", "check_against_measurements": {"summary": "This method failed its check. On 45 pairs that would react, changes in the work of adhesion were 1.3 J/m² from those of liquid drops, mostly read at second hand, where 0.45 was allowed and predicting none gives 0.94. Under half of the large changes had the right sign. The drops' works were divided by 0.78, for temperature. A real drop lies on the products of its reaction, while this film lies on the unreacted crystal. The angle was not scored, and the height and any barrier are unchecked.", "properties": {}}, "work_of_adhesion_J_per_m2": 4.1, "work_to_part_J_per_m2": 4.1, "work_to_part_before_sides_relax_J_per_m2": 4.81, "work_to_part_by_PET_MAD_J_per_m2": 3.79, "given_back_as_sides_relax_J_per_m2": {"film": 0.23, "ceramic": 0.48}, "contact_angle_degrees": 64, "metal_surface_energy_J_per_m2": 2.86, "ceramic_surface_energy_mean_of_both_faces_J_per_m2": 1.95, "first_layer_above_highest_ceramic_atom_angstrom": 1.53, "first_layer_to_nearest_ceramic_atom": {"Ta–Si": {"least_angstrom": 2.42, "mean_angstrom": 2.59, "film_atoms": 9, "film_atoms_near_the_least": 8, "near_means_within_angstrom": 0.35}, "Ta–Ti": {"least_angstrom": 2.79, "mean_angstrom": 3.36, "film_atoms": 9, "film_atoms_near_the_least": 2, "near_means_within_angstrom": 0.35}}, "in_the_top_angstrom_of_a_cell_of_the_bare_face": "3 Si and 1 Ti", "area_angstrom2": 68.6, "film_principal_strains": [0.0322, -0.038], "angle_as_laid_between_film_shortest_in_plane_bond_and_face_shortest_repeat_degrees": 51.5, "k_mesh": [4, 3, 1], "crystals": ["TiSi₂ is indexed in Cmcm, with a = 3.521 Å, b = 13.469 Å, c = 3.562 Å, as DFT relaxed it. It started from the Materials Project's entry mp-1077503, which PET-MAD relaxed first."], "structure_relaxed_by_PET_MAD": {"cell_angstrom": [[-6.961, 0.0, 0.0], [-1.781, -9.859, 0.0], [0.0, 0.0, 28.969]], "elements": ["Si", "Si", "Ti", "Ti", "Ti", "Ti", "Si", "Si", "Si", "Si", "Si", "Si", "Si", "Si", "Ti", "Ti", "Ti", "Ti", "Si", "Si", "Si", "Si", "Si", "Si", "Si", "Si", "Ti", "Ti", "Ti", "Ti", "Si", "Si", "Si", "Si", "Si", "Si", "Si", "Si", "Ti", "Ti", "Ti", "Ti", "Si", "Si", "Si", "Si", "Si", "Si", "Ta", "Ta", "Ta", "Ta", "Ta", "Ta", "Ta", "Ta", "Ta", "Ta", "Ta", "Ta", "Ta", "Ta", "Ta", "Ta", "Ta", "Ta", "Ta", "Ta", "Ta", "Ta", "Ta", "Ta", "Ta", "Ta", "Ta", "Ta", "Ta", "Ta", "Ta", "Ta", "Ta", "Ta", "Ta", "Ta"], "positions_angstrom": [[-7.189, -1.939, 5.5], [-8.08, -6.868, 5.5], [-1.224, -4.316, 5.846], [-2.115, -9.245, 5.846], [-4.807, -1.156, 6.572], [-5.698, -6.085, 6.572], [-5.683, -3.538, 6.356], [-6.574, -8.467, 6.356], [-2.384, -0.308, 7.154], [-3.274, -5.237, 7.154], [-2.83, -2.762, 7.19], [-3.721, -7.691, 7.19], [-7.198, -4.496, 8.098], [-8.089, -9.425, 8.098], [-0.412, -1.949, 8.179], [-1.303, -6.878, 8.179], [-4.742, -3.685, 8.912], [-5.633, -8.614, 8.912], [-4.794, -1.136, 9.05], [-5.685, -6.065, 9.05], [-2.362, -2.85, 9.744], [-3.253, -7.779, 9.744], [-1.926, -0.384, 9.746], [-2.817, -5.313, 9.746], [-6.378, -2.123, 10.514], [-7.29, -7.047, 10.554], [-7.419, -4.474, 10.611], [-8.298, -9.411, 10.685], [-3.85, -1.305, 11.397], [-4.694, -6.279, 11.436], [-4.784, -3.679, 11.42], [-5.818, -8.62, 11.541], [-1.47, -0.487, 12.174], [-2.337, -5.405, 12.249], [-1.93, -2.954, 12.144], [-2.834, -7.892, 12.258], [-6.298, -4.817, 12.774], [-7.394, -9.546, 13.182], [-6.542, -2.18, 13.035], [-7.419, -7.038, 13.182], [-3.787, -3.718, 13.761], [-4.746, -8.979, 13.806], [-4.463, -1.299, 14.282], [-4.805, -6.286, 14.341], [0.771, -4.069, 14.857], [-2.36, -8.276, 14.582], [-1.854, -1.696, 14.321], [-1.885, -5.306, 14.628], [-5.722, -2.326, 16.468], [-8.314, -3.474, 16.363], [-6.458, -5.85, 16.538], [-10.875, -4.717, 16.377], [-8.909, -6.856, 16.597], [-6.987, -9.028, 16.06], [-11.422, -7.926, 16.401], [-9.506, -10.128, 16.343], [-10.186, -1.304, 16.467], [-5.464, -0.763, 18.726], [-7.998, -1.892, 18.739], [-6.079, -4.081, 18.777], [-10.536, -2.997, 18.766], [-8.597, -5.153, 18.788], [-6.682, -7.442, 18.753], [-11.132, -6.29, 18.76], [-9.204, -8.523, 18.775], [-11.695, -9.557, 18.776], [-5.78, -2.452, 21.139], [-8.299, -3.548, 21.139], [-6.374, -5.739, 21.139], [-10.817, -4.643, 21.139], [-8.892, -6.834, 21.139], [-6.968, -9.025, 21.139], [-11.411, -7.929, 21.139], [-9.486, -10.12, 21.139], [-10.223, -1.357, 21.139], [-5.484, -0.809, 23.469], [-8.002, -1.905, 23.469], [-6.077, -4.096, 23.469], [-10.52, -3.0, 23.469], [-8.596, -5.191, 23.469], [-6.671, -7.382, 23.469], [-11.114, -6.286, 23.469], [-9.189, -8.477, 23.469], [-11.708, -9.573, 23.469]]}, "structure_relaxed_by_DFT": {"cell_angstrom": [[-6.961, 0.0, 0.0], [-1.781, -9.859, 0.0], [0.0, 0.0, 28.969]], "elements": ["Si", "Si", "Ti", "Ti", "Ti", "Ti", "Si", "Si", "Si", "Si", "Si", "Si", "Si", "Si", "Ti", "Ti", "Ti", "Ti", "Si", "Si", "Si", "Si", "Si", "Si", "Si", "Si", "Ti", "Ti", "Ti", "Ti", "Si", "Si", "Si", "Si", "Si", "Si", "Si", "Si", "Ti", "Ti", "Ti", "Ti", "Si", "Si", "Si", "Si", "Si", "Si", "Ta", "Ta", "Ta", "Ta", "Ta", "Ta", "Ta", "Ta", "Ta", "Ta", "Ta", "Ta", "Ta", "Ta", "Ta", "Ta", "Ta", "Ta", "Ta", "Ta", "Ta", "Ta", "Ta", "Ta", "Ta", "Ta", "Ta", "Ta", "Ta", "Ta", "Ta", "Ta", "Ta", "Ta", "Ta", "Ta"], "positions_angstrom": [[-7.189, -1.939, 5.5], [-8.08, -6.868, 5.5], [-1.224, -4.316, 5.846], [-2.115, -9.245, 5.846], [-4.807, -1.156, 6.572], [-5.698, -6.085, 6.572], [-5.683, -3.538, 6.356], [-6.574, -8.467, 6.356], [-2.384, -0.308, 7.154], [-3.274, -5.237, 7.154], [-2.83, -2.762, 7.19], [-3.721, -7.691, 7.19], [-7.198, -4.496, 8.098], [-8.089, -9.425, 8.098], [-0.412, -1.949, 8.179], [-1.303, -6.878, 8.179], [-4.742, -3.685, 8.912], [-5.633, -8.614, 8.912], [-4.794, -1.136, 9.05], [-5.685, -6.065, 9.05], [-2.362, -2.85, 9.744], [-3.253, -7.779, 9.744], [-1.926, -0.384, 9.746], [-2.817, -5.313, 9.746], [-6.367, -2.119, 10.528], [-7.279, -7.048, 10.564], [-7.409, -4.482, 10.611], [-8.285, -9.417, 10.684], [-3.842, -1.296, 11.425], [-4.693, -6.275, 11.444], [-4.791, -3.671, 11.435], [-5.81, -8.613, 11.559], [-1.443, -0.486, 12.178], [-2.325, -5.411, 12.268], [-1.907, -2.966, 12.153], [-2.822, -7.896, 12.269], [-6.307, -4.808, 12.793], [-7.396, -9.539, 13.186], [-6.524, -2.177, 13.054], [-7.415, -7.044, 13.2], [-3.78, -3.714, 13.791], [-4.735, -9.018, 13.839], [-4.46, -1.294, 14.281], [-4.835, -6.274, 14.33], [0.764, -4.093, 14.882], [-2.357, -8.273, 14.605], [-1.885, -1.72, 14.296], [-1.902, -5.332, 14.657], [-5.723, -2.33, 16.471], [-8.312, -3.493, 16.392], [-6.474, -5.877, 16.545], [-10.889, -4.73, 16.396], [-8.93, -6.863, 16.637], [-6.984, -9.05, 16.094], [-11.436, -7.929, 16.397], [-9.496, -10.155, 16.348], [-10.183, -1.326, 16.466], [-5.458, -0.792, 18.751], [-7.986, -1.912, 18.744], [-6.084, -4.094, 18.8], [-10.524, -3.01, 18.78], [-8.602, -5.164, 18.822], [-6.695, -7.441, 18.781], [-11.141, -6.309, 18.781], [-9.198, -8.538, 18.802], [-11.694, -9.582, 18.79], [-5.779, -2.462, 21.103], [-8.297, -3.558, 21.103], [-6.373, -5.748, 21.103], [-10.816, -4.653, 21.103], [-8.891, -6.844, 21.103], [-6.967, -9.035, 21.103], [-11.41, -7.939, 21.103], [-9.485, -10.13, 21.103], [-10.222, -1.367, 21.103], [-5.482, -0.819, 23.434], [-8.001, -1.915, 23.434], [-6.076, -4.105, 23.434], [-10.519, -3.01, 23.434], [-8.594, -5.201, 23.434], [-6.67, -7.392, 23.434], [-11.113, -6.296, 23.434], [-9.188, -8.487, 23.434], [-11.706, -9.582, 23.434]]}, "notes_on_the_results": {"warnings": ["The ceramic's top, from which the height is taken, is at its highest Si, and 0.32 Å above the bare face's. Of the atoms in its outer 1 Å, 3 of 6 Si have risen by 0.16 to 0.32 Å and 1 of 6 Si has sunk by 0.26 Å. The rest have kept their heights within 0.1 Å.", "Relaxed from where they part, the two sides would give 4.25 J/m². The work to part is less, since a side lies lower when it's relaxed as it was first made.", "The ceramic itself would cleave for less than the work of adhesion, at 3.91 J/m².", "By PET-MAD's energies of known phases, these two would react, by 0.40 eV an atom. This is their contact before any new phase has grown."]}, "run_times": ["search of a film's placings with PET-MAD (84 atoms): 82 s on 16 vCPUs (AMD EPYC).", "r²SCAN+rVV10 relaxation of a slab, 5 runs (36 to 84 atoms): 31 to 449 s each on 16 vCPUs (AMD EPYC, Intel Xeon)."]}